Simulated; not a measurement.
{"fragment": "HCOOH", "formula": "CH2O2", "covered_by": "F*, 12 in the cell, or 10.8 a nm²", "face": "Mo(321)", "about": "Part of a network of reactions for the thermal atomic layer deposition of Mo on itself. The slab was cut from the crystal at rev-vdW-DF2's lattice (a = 3.149 Å), and is 8.2 Å thick, with its lowest 45% of atoms held. It has narrow (110) terraces, between close-packed steps. In rev-vdW-DF2's tests of this slab with Cl, CO and an adatom, a finer k-mesh than the energies' moved an energy of adsorption by up to 0.02 eV (0.9%), a wider cell (where the site was the same) by 0.010 eV (0.5%), and more held layers by 0.007 eV (0.4%), where the percentages are of those energies' mean size.", "method": "Plane-wave PAW DFT in our DFT code. rev-vdW-DF2 made the structures and vibrations, from starts that learned potentials proposed, and r²SCAN+rVV10, optB88-vdW and RPBE are single points on those structures. optB88-vdW is close kin to rev-vdW-DF2, so their agreement shows little. RPBE has no dispersion, so it binds large fragments too weakly, to the slab and to each other. A star marks what is adsorbed. Energies are electronic, with no zero-point energy unless they say so. PET-MAD ran with D3 dispersion. The slab is Mo66, with its lowest 30 atoms held, in a cell of 1.11 nm² by 25 Å, with a dipole correction. Its k-mesh is 2×2 shifted for structures and 3×3 for energies, which are extrapolated from a Gaussian smearing of 0.2 eV. Each energy had a search for lower electronic states. rev-vdW-DF2's also tested for a magnet, and the other methods have spin only where it found one. In a bond or a structure the slab's atoms are marked (s) and the layer's (l), and z is from the slab's highest atom under the layer alone. Atoms count as bonded within 1.22 times the sum of their covalent radii plus 0.1 Å, and hollows of different stacking aren't told apart. Wavenumbers are with the slab held still, so by the reduced mass the stretch of a bond to one of its atoms is too low, by up to about half where that atom is much the lighter. The layer is held still too, so the stretch of a heavy atom's bond to one of its light atoms can be several times too low. The layer's copies are spectators, and whatever the equation names is added to them. Every structure has that same count, which stay whole on the slab but are arranged anew, and its energy is taken against the layer alone, as its own search arranged it, which needn't be the lowest way. What is added can squeeze the spectators into the rest of a small cell, which can cost more than on a wide face at this coverage. Only a metal atom that is added, bare or in a complex, may bond to spectators, and not if one of its ligands is their like. Any other bond to one counts as another species, and so as another step. Whether such a layer would form, or last at a process's temperature, isn't tested here.", "the_layer_alone_in_rev-vdW-DF2": {"copies_by_their_bonds": {"F to 2 Mo": 6, "F to 3 Mo": 6}}, "known_errors": ["Against 9 binding energies of H, O and small molecules on Ru, Rh and Ir, derived from measurements, the mean absolute error was 0.33 eV (29% of the mean size) in rev-vdW-DF2, 0.49 (43%) in r²SCAN+rVV10, 0.33 (29%) in optB88-vdW and 0.29 (25%) in RPBE. In rev-vdW-DF2, all of them were too strong. RPBE's error is mostly that of NH₃ and two alkanes, which it binds too weakly or not at all. In rev-vdW-DF2, 7 differences between them of over 0.2 eV (0.61 on average) were 25% off, and 100% had the right sign. So rev-vdW-DF2 missed our pass mark (0.2 eV and 25%, with differences under 50% off and 85% right in sign). Trends between faces are barely tested. No measured case had a halogen, a precursor or a large ligand, or was on Mo or a compound.", "That check is of clean faces. Among spectators only two values were checked, water's binding among O on Ru and CO's barrier to burning among O on Rh (with 0.44 of a layer, against the measured 0.5), and the mean absolute error was 0.18 eV (20% of the mean size) in rev-vdW-DF2, 0.33 (37%) in r²SCAN+rVV10, 0.18 (21%) in optB88-vdW and 0.27 (30%) in RPBE. These are too few for a pass.", "A lower arrangement may exist. A fragment that is no step's reactant has seldom had such a start.", "Of 161 random states and tops on covered faces, a search twice as long from another seed found one lower by over 0.1 eV for 29 (18%), by 1.12 eV at most, and only a higher one for 25. It found one for 1 of the 2 that had none.", "In 14 random cases with no spin in the narrower cells, VASP's r²SCAN+rVV10 gave the saddles' heights over their two ends within 0.008 eV of this program's on average (1.0% of their mean size), and 0.04 eV at worst."], "search": "The learned potential PET-MAD relaxed 68 starts, and then 32 changes to the lowest. Another learned potential relaxed the lowest again. DFT relaxed 5 of the proposed structures.", "reaction": "HCOOH(g) → HCOOH*", "its_energy_eV": {"covered": {"rev-vdW-DF2": -0.64, "r²SCAN+rVV10": -0.82, "optB88-vdW": -0.72, "RPBE": 0.22, "range": "1.04 eV, 173% of their mean size (0.18 eV without RPBE)", "signs": "differ, but only by RPBE's"}, "clean": {"rev-vdW-DF2": -1.76, "r²SCAN+rVV10": -2.05, "optB88-vdW": -1.76, "RPBE": -1.07}}, "rise_from_the_clean_face_eV": {"rev-vdW-DF2": 1.12, "r²SCAN+rVV10": 1.22, "optB88-vdW": 1.04, "RPBE": 1.28, "range": "0.24 eV, 21% of their mean size (0.18 eV without RPBE)", "signs": "agree"}, "in_rev-vdW-DF2": {"bonded": "O to 2 Mo", "bonded_on_the_clean_face": "O to 1 Mo (×2); C to 2 Mo", "bonds_to_the_slab_Å": {"O1–Mo(s)": [2.29, 2.34]}, "own_bonds_Å": {"O1–C2": 1.25, "C2–H3": 1.1, "C2–O4": 1.3, "O4–H5": 1.01}, "bader_charge_e": 0.05, "bader_charges_e": {"O1": -1.19, "C2": 1.57, "H3": 0.13, "O4": -1.1, "H5": 0.64}, "work_function_eV": {"the_layer_alone": 5.55, "with_it": 4.86}, "wavenumbers_cm-1": "41 116 161 171 232 269 679 866 1000 1207 1343 1383 1595 3033 3119", "to_the_nearest_spectators_Å": ["H5–F(l) 1.66", "O1–F(l) 2.60", "O1–F(l) 2.64"], "structure_Å": "O1 0.00 0.00 1.45; C2 -0.32 -0.38 2.59; H3 -0.20 0.29 3.46; O4 -0.79 -1.55 2.87; H5 -0.85 -2.09 2.02; Mo(s) -0.03 -0.71 -0.73; Mo(s) 0.85 1.63 0.00; F(l) -0.57 -2.49 0.44; F(l) -2.23 -0.52 0.21; F(l) 2.37 1.16 1.42"}, "run_times": ["a search for a fragment's layers with the learned potential PET-MAD (92 atoms): 2,393 s on 16 vCPUs (AMD EPYC).", "anneals by molecular dynamics, and relaxations with a learned potential, and not DFT (78 atoms): 131 s on one shared H100.", "relaxations with a learned potential, and not DFT, 2 runs (78 to 83 atoms): 2 s each on one shared H100.", "rev-vdW-DF2 relaxation of a slab in our DFT code, 9 runs (78 to 83 atoms): 88 to 391 s each on 16 vCPUs (AMD EPYC, Intel Xeon).", "rev-vdW-DF2 single point on a slab in our DFT code, with a search for lower electronic states, 4 runs (78 to 83 atoms): 23 to 760 s each on 16 vCPUs (AMD EPYC, Intel Xeon).", "a search for a fragment's poses with the learned potential PET-MAD (71 atoms): 361 s on 16 vCPUs (Intel Xeon).", "a search for a fragment's poses among spectators with the learned potential PET-MAD (83 atoms): 294 s on 16 vCPUs (AMD EPYC).", "r²SCAN+rVV10 single point on a slab in our DFT code, with a search for lower electronic states, 2 runs (78 to 83 atoms): 198 to 335 s each on 16 vCPUs (AMD EPYC, Intel Xeon).", "optB88-vdW single point on a slab in our DFT code, with a search for lower electronic states, 2 runs (78 to 83 atoms): 85 to 118 s each on 16 vCPUs (AMD EPYC, Intel Xeon).", "RPBE single point on a slab in our DFT code, with a search for lower electronic states, 2 runs (78 to 83 atoms): 51 to 56 s each on 16 vCPUs (AMD EPYC).", "rev-vdW-DF2 force constants of an adsorbate by finite differences in our DFT code (83 atoms): 464 s on 16 vCPUs (AMD EPYC)."]}